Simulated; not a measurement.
{"formula": "Cu2CdSiSeS3", "space_group": "Cm", "property": "point defect", "of": {"defect": "F on S's site", "site": ["S", "4b", 0.3595, 0.2823, 0.2265]}, "method": {"name": "r²SCAN supercell at one k-point, searched from several starting structures in PBEsol, corrected for its size, and set against HSE06's band edges", "program": "VASP 6.6.1, with our DFT code for the band edges and the permittivity, and pydefect 0.10.1 for the correction"}, "notes": ["F₂ is taken as no richer than at 1000 K and 1 bar, and all else is at 0 K.", "The remaining notes are on the crystal's structure and ground state.", "r²SCAN puts Cu's and Ag's filled d levels too high, so such a compound's gap is typically 0.6 to 1.1 eV too narrow, and can close."], "caution": "Some of these results are doubtful; see the notes after them.", "structure": {"cell": {"a": 7.823, "b": 7.805, "c": 6.473, "beta": 126.49}, "sites": [["Cu", "4b", 0, 0.2357, 0], ["Cd", "2a", 0.4908, 0, 0.4784], ["Si", "2a", 0.9813, 0, 0.4806], ["Se", "2a", 0.3443, 0, 0.7537], ["S", "2a", 0.8945, 0, 0.7394], ["S", "4b", 0.3595, 0.2823, 0.2265]], "relaxed_in": "r²SCAN", "starting_structure": "a calculated one from the Open Quantum Materials Database"}, "values": {"host_band_gap_eV": 2.09, "stable_charges": [1, -1], "further_charges_may_be_stable": true, "transition_levels": [{"charges": "+1/-1", "above_valence_band_eV": 1.84, "below_conduction_band_eV": 0.25}], "formation_energy_with_fermi_level_at_valence_band_top_eV": {"+1": 0.38, "0": 2.22, "-1": 4.05, "-2": 6.41, "-3": 9.19}, "formation_energy_with_fermi_level_in_mid_gap_eV": 1.42, "growth_for_these_energies": {"favours_the_defect": "most", "chemical_potentials_from_elements_at_0_K_eV": {"F": -4.16, "S": -1.0}, "in_equilibrium_with": ["the phases into which the crystal would decompose, in its place", "solid Cu₄Si from our own calculations", "solid SiS₂ from the Materials Project", "solid Cu₅Si₂S₇ (structure by analogy)", "solid SiF₄ from the Materials Project"]}}, "ground_state": {"method": "r²SCAN", "program": "our DFT code", "energy_above_hull_meV_per_atom": 14, "magnetic_order": "none"}, "notes_on_the_results": {"notes": ["Charges from +1 to −3 were calculated, in a supercell of 48 atoms whose images lie 10.1 Å apart. There, at one mean-value k-point, away from Γ, VASP relaxed 20 defect structures with PBEsol, and then, with r²SCAN, the best at each charge that the defect held. A relaxation stops, often at its first step in the second functional, once it is predicted to gain under 4 meV more in the first or 8 meV in the second, and that gain is counted. One that runs out of steps may have up to 50 meV left. The size correction (after Kumagai and Oba) uses a static permittivity of 9.2 to 10.3 by axis. Of two sites it is on the one that is lowest at a charge of +1, by 0.06 eV in PBEsol. Its other charges were started only there, and on another site its levels may differ.", "Aligned by the mean electrostatic potential, HSE06's valence-band top lies 0.71 eV below r²SCAN's, and its conduction-band bottom 0.12 eV above r²SCAN's, whose gap is 1.25 eV with the supercell's settings. Unless it is said below, a deep level stays put while those edges move, so its depth changes by that edge's shift.", "The level (+1/−1) takes more than one electron at once, but there the charge 0 lies 0.01 eV higher, so near that a negative U isn't shown.", "At a charge of +1, it has 1 Si at 1.62 Å, where S had 1 Si at 2.15 Å, 2 Cu at 2.30 Å and 1 Cd at 2.56 Å (of which 2 Cu are now 3.32 Å away and 1 Cd is now 3.23 Å away), and lies 0.6 Å off the site. At a charge of −1, it has 2 Cu at 2.16 Å and 1 Cd at 2.29 Å, where S had 1 Si at 2.15 Å, 2 Cu at 2.30 Å and 1 Cd at 2.56 Å (of which 1 Si is now 3.08 Å away), and lies 1.1 Å off the site, and one Cd atom has moved 1.1 Å towards the defect's site.", "These energies put the crystal 14 meV per atom above its competing phases of other formulas, which is within the functional's error, so it is taken as level with them, which narrows the chemical potentials' range or fixes them.", "At a charge of −1 the defect can capture a hole from the valence-band top, which frees 1.83 eV. Its luminescence isn't settled, since with the atoms held the charge of 0 didn't stay on the defect, so these numbers are only for information. The atoms then rearrange, by 13.8 amu^½ Å in mass-weighted distance, and give 1.01 eV to phonons, so the emission peaks at 0.82 eV. Of that relaxation, 0.05 eV is the correction for the cell's size, mostly for the ions' polarisation beyond it. The motion and its forces are only those within the cell. An atom moves by 1.5 Å or more, so that distance is too long if a like site lies nearer. By the forces that set off that motion, the phonons' mean energy is 7 meV, and so the Huang–Rhys factor is 148. That makes the band 0.20 eV wide at half its height in the cold, and 0.54 eV at 300 K. The two states' parabolas cross 0.17 eV up, which is the classical barrier to capture without light. Any error in HSE06's gap passes into these energies. This capture is at the level (0/−1), 1.83 eV above the valence-band top and 0.26 eV below the conduction-band bottom. That isn't among the levels above, since the state at a charge of 0 misses being stable by 0.01 eV where it comes nearest. In that state, with one unpaired electron and 47% of the atoms' spin on one Cd, it has 1 Si at 1.62 Å and 1 Cd at 2.65 Å, where S had 1 Si at 2.15 Å, 2 Cu at 2.30 Å and 1 Cd at 2.56 Å (of which 2 Cu are now 3.18 to 3.23 Å away), and lies 0.8 Å off the site.", "The size correction reaches 2.0 eV, so the energy at a charge of −3 is less sure. Only the nearest neighbours are listed, so longer bonds may be left out."], "on_the_method": {"known_error": "Twenty donors' levels were 0.15 eV from measured ones on average, but the seven deeper than 0.1 eV were 0.4 off and the worst 1.4; formation energies were 0.5 eV off for Schottky and Frenkel pairs, nearly all in halides, and a like calculation of neutral oxygen vacancies was 0.8 eV off."}}, "run_times": {"this_property": ["Our DFT code, r²SCAN single point (8 atoms, 60 k-points): 7 s on 4 vCPUs (AMD EPYC 9R45).", "Our DFT code, HSE06 single point with band energies (8 atoms, 100 k-points, bands at 3 k-points): 95 s on 16 vCPUs (AMD EPYC).", "Our DFT code, r²SCAN single point with band energies (8 atoms, 128 k-points, bands at 4 k-points): 14 s on 4 vCPUs (AMD EPYC).", "Our DFT code, r²SCAN DFPT Γ-point phonons, permittivity and Born charges with their ground state (8 atoms, 128 k-points, further k-points of its own for the field's response): 3.9 min on 16 vCPUs (Intel Xeon).", "pydefect, finite-size charge corrections, 22 runs: 2 to 4 s each on 4 vCPUs, summing to 54 s.", "Its runs, timed or not, include those on the perfect crystal, and any on an element, but not those behind its hull of competing phases."]}}